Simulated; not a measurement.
{"formula": "KHgSbTe3", "space_group": "Cmc2_1", "property": "orbital make-up of the electronic states", "method": {"name": "r²SCAN+rVV10, with Löwdin's projections of the states", "program": "our DFT code", "known_error": "In our tests on 61 crystals, our DFT code and VASP agreed within 0.05 eV on a centre and 1 point on a share nine times in ten, but another choice of orbitals often changes a share by 10 to 60% of itself, and typically moves a centre by 0.1 eV, or by 0.3 for an early metal's d and 0.7 for a metal's p."}, "notes": ["Our DFT code projects the states on free atoms' orbitals, made orthogonal by Löwdin's method, and our own script averages over energy, so counts and shares are approximate.", "A shell's centre is the mean energy of the middle 80% of its filled states, over all its element's atoms, and its marks are the means around their 10% and 90% points. Its count includes its share of the bonds, so a formally empty shell has one too.", "Energies are from the valence-band top, and states are counted down to −17 eV. A shell may have gaps between its marks, so its centre is a mean and needn't be a level. Weight in a distant band can pull a mark far out, and the centre too.", "The shares of the highest filled and the lowest empty state are means over any states that are degenerate with them. Those within 0.3 eV can differ, since a flatter band nearby can outweigh that state.", "The rest of the states lies in shells that aren't named, such as most elements' outer s, or in no orbital, as between the atoms. Most metals' empty p shells aren't projected on, so their neighbours' counts and shares take in part of that weight.", "These states are calculated without spin–orbit coupling, which would split Hg 5d, Sb 5p and Te 5p.", "The remaining notes are on the crystal's structure and ground state.", "Without spin–orbit coupling, a narrow gap in r²SCAN+rVV10 of a compound of Sb, Te, Hg or Tl can be too wide as well as too narrow."], "structure": {"cell": {"a": 4.489, "b": 15.147, "c": 11.757}, "sites": [["K", "4a", 0, 0.2466, 0], ["Hg", "4a", 0, 0.4489, 0.4916], ["Sb", "4a", 0, 0.0086, 0.7387], ["Te", "4a", 0, 0.0707, 0.5038], ["Te", "4a", 0, 0.356, 0.2871], ["Te", "4a", 0, 0.3672, 0.7064]], "relaxed_in": "r²SCAN+rVV10", "starting_structure": "a calculated one, made by putting other elements into a structure from the Materials Project or the Crystallography Open Database and relaxing it with the learned potential PET-OMat"}, "values": {"filled_shells": {"K 3p": {"electrons_per_atom": 6.0, "centre_eV": -14.42, "lower_mark_eV": -14.5, "upper_mark_eV": -14.4}, "Hg 5d": {"electrons_per_atom": 10.0, "centre_eV": -7.17, "lower_mark_eV": -7.5, "upper_mark_eV": -6.7}, "Sb 5s": {"electrons_per_atom": 1.9, "centre_eV": -8.82, "lower_mark_eV": -12.2, "upper_mark_eV": -2.2}, "Sb 5p": {"electrons_per_atom": 2.7, "centre_eV": null, "lower_mark_eV": null, "upper_mark_eV": -1.9}, "Te 5s": {"electrons_per_atom": 1.9, "centre_eV": -10.91, "lower_mark_eV": -12.1, "upper_mark_eV": -7.0}, "Te 5p": {"electrons_per_atom": 4.6, "centre_eV": -2.21, "lower_mark_eV": -5.3, "upper_mark_eV": -0.8}}, "shares_within_0.3_eV_of_the_valence_band_top_percent": {"Te 5p": 79, "Sb 5s": 13, "Sb 5p": 4, "Hg 5d": 1, "the rest": 3}, "shares_within_0.3_eV_of_the_conduction_band_bottom_percent": {"Sb 5p": 49, "Te 5p": 22, "Te 5s": 3, "Sb 5s": 2, "Hg 5d": 1, "the rest": 23}, "shares_of_the_highest_filled_state_percent": {"Te 5p": 80, "Sb 5s": 14, "Sb 5p": 4, "Hg 5d": 1, "the rest": 2}, "shares_of_the_lowest_empty_state_percent": {"Sb 5p": 51, "Te 5p": 18, "Te 5s": 2, "Sb 5s": 2, "the rest": 27}}, "ground_state": {"method": "r²SCAN+rVV10", "program": "our DFT code", "energy_above_hull_meV_per_atom": 0, "magnetic_order": "none"}, "notes_on_the_results": {"notes": ["Part of Sb 5p lies far down, among the s bands, which pull its lower mark down to −9.5 eV, and can pull its centre too, which comes out at −3.86 eV, so neither is given as a value.", "The highest energy at which K 3p holds most of the states is −14.38 eV, and the next band begins 1.60 eV above that."]}, "run_times": {"this_property": ["Our DFT code, r²SCAN+rVV10 single point with density of states (12 atoms, 147 k-points, 845-point k-mesh for the density of states): 76 s on 16 vCPUs (Intel Xeon)."]}}